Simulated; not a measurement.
{"material": "amorphous La₀.₅Ta₀.₅O₁.₂₂N₀.₅₂ on 4H-SiC", "family": "amorphous insulators on GaN and silicon carbide", "design": {"channel": "4H-SiC", "host": "Ta", "guest": "La", "share": 0.5, "nitrogen": 0.3}, "what": "one cell of amorphous La₀.₅Ta₀.₅O₁.₂₂N₀.₅₂", "formula": "La17Ta17N18O41", "method": "Quenched from the melt with the learned potential PET-MAD, which also gave the vibrations, and relaxed with its cell in r²SCAN (our DFT code). The gap with vibrations is from one snapshot, so its difference from the gap at rest is noisy. A gap is at Γ. It passes over one filled level for every 20 anions, and up to as many empty ones that are spread over fewer than ten atoms. The optical permittivity is from r²SCAN in VASP.", "check_against_measurements": {"summary": "Barriers for holes were compared with 18 photoemission values from three groups, mostly of simple oxides on GaN. A change of insulator within one group's values was 0.63 eV off, against 1.03 eV for predicting no change, but among the metal oxides alone it was hardly better than predicting no change. Barriers for electrons failed the same check (1.6 eV off, no better than no change), and oxynitrides, the interface's own dipole and the other properties are unchecked.", "properties": {"barrier for holes": {"bar": "missed, with an error in a change of 0.63 eV, where 0.5 was allowed and predicting no change gives 1.03", "least_change_taken_as_resolved": "0.65 eV"}}, "failed": {"barrier for electrons": "an error in a change of 1.63 eV, against a bar of 0.50 and 1.60 for predicting no change"}}, "known_limit": "Against 12 measured cases on GaN and SiC, ten of this method's conduction edges were within about 0.8 eV, as often high as low. MgO's was about 3 eV too low, and that of an oxide of Al and Ti 1.5 eV too high. So a change in the barrier for electrons between insulators was no better than predicting none.", "caveats": ["By our own rule, a cell is partly crystallised if its cations' strongest Bragg peak is over half a perfect crystal's. Glassy ones have 0.15 to 0.4 of it, and some lie between.", "The hybrid's gaps of these glasses can miss those of real films by about 2 eV either way. Silica's is 9.9 eV against a measured 8.9 (Afanas'ev and Stesmans, 2000), and MgO's barriers on GaN are 2.3 eV for holes and 0.1 for electrons, against a measured 1.2 and 2.8 (Supardan and colleagues, 2019)."], "quench_ps": 13.8, "partly_crystallised": false, "density_g_cm3": 7.298, "optical_permittivity_zz": 5.066, "gap_ev": {"r2scan": 3.084, "hse06": 3.88, "dielectric_dependent_pbe0": 4.226, "dielectric_dependent_pbe0_with_vibrations": 4.042}, "cations": {"La": {"anions_around": 7.118, "median_bond_angstrom": 2.543}, "Ta": {"anions_around": 5.294, "median_bond_angstrom": 1.987}}, "largest_force_left_ev_angstrom": 0.056, "structure_from_learned_potential": {"lattice_angstrom": [[11.393, 0.0, 0.0], [0.0, 11.393, 0.0], [0.0, 0.0, 11.393]], "sites_fractional": [["Ta", 0.7551, 0.6662, 0.34], ["La", 0.5863, 0.3157, 0.9831], ["N", 0.1947, 0.837, 0.6458], ["La", 0.7128, 0.3436, 0.308], ["O", 0.351, 0.742, 0.4524], ["N", 0.6197, 0.6936, 0.4816], ["O", 0.5558, 0.379, 0.1832], ["La", 0.2541, 0.6222, 0.6569], ["O", 0.2148, 0.5588, 0.8673], ["Ta", 0.085, 0.2485, 0.3593], ["N", 0.3847, 0.5119, 0.3233], ["O", 0.8449, 0.3422, 0.1351], ["La", 0.5534, 0.3848, 0.6649], ["O", 0.1043, 0.6486, 0.1444], ["O", 0.3371, 0.0245, 0.5544], ["O", 0.0314, 0.1566, 0.0895], ["O", 0.7084, 0.8092, 0.9236], ["N", 0.2266, 0.1819, 0.3106], ["O", 0.5326, 0.5337, 0.0091], ["N", 0.6544, 0.1322, 0.689], ["La", 0.9385, 0.5159, 0.1549], ["O", 0.8926, 0.1711, 0.7152], ["Ta", 0.7687, 0.1722, 0.5777], ["O", 0.3379, 0.9524, 0.3416], ["Ta", 0.3468, 0.8004, 0.0058], ["O", 0.8274, 0.8029, 0.4103], ["Ta", 0.2716, 0.8853, 0.4891], ["O", 0.8505, 0.0304, 0.5259], ["N", 0.5926, 0.6161, 0.2729], ["O", 0.0791, 0.391, 0.2721], ["La", 0.2214, 0.2443, 0.6683], ["Ta", 0.4786, 0.535, 0.1783], ["Ta", 0.0557, 0.7644, 0.0377], ["Ta", 0.3807, 0.5206, 0.9281], ["O", 0.5485, 0.1132, 0.9329], ["O", 0.7479, 0.1538, 0.1923], ["Ta", 0.4507, 0.0485, 0.0574], ["O", 0.3273, 0.4602, 0.0771], ["O", 0.1351, 0.5969, 0.4901], ["La", 0.4639, 0.0662, 0.7373], ["La", 0.1998, 0.2919, 0.0872], ["Ta", 0.1565, 0.92, 0.7876], ["O", 0.8237, 0.9987, 0.0268], ["O", 0.3752, 0.1932, 0.0599], ["N", 0.4247, 0.3914, 0.8387], ["La", 0.9626, 0.8452, 0.5623], ["O", 0.1594, 0.2871, 0.8638], ["O", 0.7718, 0.8396, 0.6662], ["N", 0.1809, 0.8264, 0.9296], ["N", 0.8389, 0.5279, 0.3653], ["O", 0.2464, 0.0574, 0.7874], ["Ta", 0.6363, 0.8356, 0.569], ["Ta", 0.5503, 0.7731, 0.8365], ["O", 0.5834, 0.4258, 0.4559], ["N", 0.7854, 0.3429, 0.6089], ["O", 0.3052, 0.9558, 0.0933], ["O", 0.8128, 0.6838, 0.1808], ["N", 0.8031, 0.2178, 0.927], ["O", 0.6825, 0.1794, 0.4282], ["La", 0.1384, 0.9993, 0.2267], ["Ta", 0.5008, 0.5635, 0.4396], ["Ta", 0.828, 0.3213, 0.78], ["La", 0.5032, 0.8327, 0.2741], ["O", 0.6884, 0.4036, 0.826], ["O", 0.5171, 0.0409, 0.2056], ["N", 0.9768, 0.8729, 0.1342], ["O", 0.6206, 0.6428, 0.7666], ["O", 0.0805, 0.2821, 0.5196], ["N", 0.5223, 0.8624, 0.6936], ["N", 0.9164, 0.7084, 0.9738], ["O", 0.9426, 0.6597, 0.6438], ["N", 0.9373, 0.449, 0.7924], ["La", 0.8172, 0.6439, 0.7982], ["La", 0.4238, 0.1331, 0.3992], ["La", 0.9728, 0.4827, 0.5526], ["Ta", 0.8649, 0.1812, 0.0763], ["N", 0.4016, 0.694, 0.8717], ["O", 0.1252, 0.8854, 0.4116], ["O", 0.9816, 0.1246, 0.3248], ["O", 0.4282, 0.5427, 0.5893], ["N", 0.4807, 0.8944, 0.9605], ["N", 0.385, 0.7025, 0.138], ["La", 0.2153, 0.6196, 0.3139], ["La", 0.7806, 0.0096, 0.3321], ["O", 0.6953, 0.8684, 0.1913], ["La", 0.7965, 0.0205, 0.8231], ["O", 0.9964, 0.9396, 0.7678], ["Ta", 0.0969, 0.4371, 0.852], ["Ta", 0.8079, 0.8321, 0.0713], ["O", 0.0667, 0.4358, 0.0158], ["O", 0.1534, 0.4407, 0.682], ["O", 0.5964, 0.9436, 0.4476], ["O", 0.4139, 0.2358, 0.6007]]}, "structure_after_r2scan": {"lattice_angstrom": [[11.316, 0.171, -0.244], [0.171, 11.447, -0.369], [-0.244, -0.369, 11.165]], "sites_fractional": [["Ta", 0.7555, 0.6758, 0.3328], ["La", 0.6168, 0.2893, 0.0258], ["N", 0.2022, 0.8715, 0.6613], ["La", 0.7014, 0.3642, 0.3679], ["O", 0.3663, 0.7595, 0.4495], ["N", 0.6291, 0.725, 0.4735], ["O", 0.5619, 0.3802, 0.2103], ["La", 0.2331, 0.6519, 0.6881], ["O", 0.1784, 0.5803, 0.8936], ["Ta", 0.0773, 0.259, 0.3236], ["N", 0.3951, 0.5235, 0.3391], ["O", 0.9955, 0.2906, 0.1617], ["La", 0.5305, 0.4203, 0.6869], ["O", 0.0911, 0.6226, 0.1437], ["O", 0.3313, 0.0465, 0.57], ["O", 0.062, 0.0944, 0.0447], ["O", 0.713, 0.8048, 0.9182], ["N", 0.2218, 0.1935, 0.2812], ["O", 0.5148, 0.4998, 0.0132], ["N", 0.6332, 0.0553, 0.6641], ["La", 0.9427, 0.4907, 0.1512], ["O", 0.8549, 0.1535, 0.7187], ["Ta", 0.7369, 0.1448, 0.5797], ["O", 0.3344, 0.963, 0.3499], ["Ta", 0.3458, 0.7947, 0.9996], ["O", 0.8485, 0.8022, 0.3947], ["Ta", 0.2755, 0.8993, 0.4953], ["O", 0.8413, 0.0358, 0.4984], ["N", 0.5904, 0.6304, 0.2632], ["O", 0.0799, 0.4387, 0.3205], ["La", 0.2297, 0.2615, 0.6496], ["Ta", 0.478, 0.5313, 0.1885], ["Ta", 0.0652, 0.7277, 0.0219], ["Ta", 0.3515, 0.5118, 0.9436], ["O", 0.5893, 0.0901, 0.9407], ["O", 0.7688, 0.2174, 0.1882], ["Ta", 0.4752, 0.0378, 0.057], ["O", 0.3074, 0.4465, 0.0881], ["O", 0.1432, 0.6322, 0.4947], ["La", 0.4505, 0.0427, 0.7588], ["La", 0.1967, 0.2564, 0.0309], ["Ta", 0.1503, 0.9444, 0.8103], ["O", 0.8266, 0.9991, 0.061], ["O", 0.3995, 0.1812, 0.0384], ["N", 0.3544, 0.3922, 0.8256], ["La", 0.9715, 0.8578, 0.5587], ["O", 0.1152, 0.283, 0.8199], ["O", 0.7794, 0.8486, 0.6653], ["N", 0.1814, 0.8271, 0.9321], ["N", 0.8317, 0.5329, 0.3671], ["O", 0.2447, 0.0771, 0.8267], ["Ta", 0.6344, 0.8703, 0.5741], ["Ta", 0.5464, 0.7552, 0.8306], ["O", 0.591, 0.4793, 0.4967], ["N", 0.733, 0.3176, 0.6215], ["O", 0.3406, 0.9487, 0.1088], ["O", 0.8139, 0.6643, 0.1654], ["N", 0.8343, 0.2231, 0.9458], ["O", 0.6558, 0.176, 0.4216], ["La", 0.1463, 0.9901, 0.2179], ["Ta", 0.4917, 0.6075, 0.4625], ["Ta", 0.8115, 0.3154, 0.7818], ["La", 0.4988, 0.8367, 0.2756], ["O", 0.6681, 0.3697, 0.8502], ["O", 0.55, 0.0474, 0.2076], ["N", 0.9871, 0.8434, 0.1227], ["O", 0.6247, 0.6181, 0.767], ["O", 0.073, 0.282, 0.4952], ["N", 0.5159, 0.8436, 0.69], ["N", 0.9185, 0.6828, 0.9585], ["O", 0.9777, 0.6778, 0.6499], ["N", 0.9126, 0.4496, 0.777], ["La", 0.8249, 0.6582, 0.7677], ["La", 0.4348, 0.1405, 0.4084], ["La", 0.0011, 0.4981, 0.5198], ["Ta", 0.9022, 0.1589, 0.0842], ["N", 0.4015, 0.6764, 0.87], ["O", 0.1281, 0.8956, 0.4157], ["O", 0.9838, 0.1141, 0.2868], ["O", 0.4117, 0.5827, 0.6035], ["N", 0.4788, 0.8892, 0.943], ["N", 0.3693, 0.6934, 0.1285], ["La", 0.2123, 0.6085, 0.3115], ["La", 0.7673, 0.0276, 0.2972], ["O", 0.7021, 0.8516, 0.1919], ["La", 0.7835, 0.0103, 0.8412], ["O", 0.9895, 0.9544, 0.7762], ["Ta", 0.0749, 0.4421, 0.8355], ["Ta", 0.8213, 0.8062, 0.0728], ["O", 0.0655, 0.4212, 0.001], ["O", 0.1474, 0.4596, 0.6773], ["O", 0.5793, 0.9569, 0.4367], ["O", 0.4189, 0.2676, 0.5795]]}, "run_times": ["r²SCAN and HSE06 on the channel's crystal in our DFT code (8 atoms): 8 s on 16 vCPUs (Intel Xeon).", "melt, quench and vibrations of the glass with PET-MAD, 6 runs (93 atoms): 2,244 to 2,349 s each on 4 vCPUs (AMD EPYC).", "r²SCAN relaxation of the glass in our DFT code, 6 runs (93 atoms): 164 to 508 s each on 16 vCPUs (AMD EPYC, Intel Xeon).", "levels of the glass in our DFT code, once with HSE06 and twice with dielectric-dependent PBE0, 6 runs (93 atoms): 208 to 1,402 s each on 16 vCPUs (AMD EPYC, Intel Xeon).", "melt and quench of the insulator on the channel with PET-MAD, 10 runs (266 atoms): 954 to 1,816 s each on 16 vCPUs (AMD EPYC).", "r²SCAN relaxation of the stack in our DFT code, 10 runs (362 atoms): 222 to 765 s each on 16 vCPUs (Intel Xeon)."]}